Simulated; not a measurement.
{"material": "amorphous SiO₂/largely crystalline HfO₂ with an oxide layer of Eu", "family": "dipole layers between amorphous silica and largely crystalline hafnia", "design": {"dopant": "Eu", "codopant": null, "share": 50}, "added_cations_1e14_per_cm2": {"Eu": 7.26}, "method": "Learned potentials made this structure. NEP89 quenched the two films, and PET-MAD relaxed them, and then, with every mass set to 25 u, melted the middle of the stack at 5000 K, held it at 3200 K for 4.5 ps, cooled it to 1400 K in 9 ps and then to 100 K, and relaxed it. r²SCAN in VASP at 420 eV (PAW, Γ point, dipole correction) then relaxed it for up to 12 steps, towards 0.12 eV/Å. Atoms tagged 0 stayed where the potentials put them, and those tagged 2 moved as one body. A threshold shift is the vacuum step of a blank, which is the same stack with a layer of HfO₂, less this stack's. The learned potential is poor for open 4f shells, so it melted Y in place of Eu, and only the DFT relaxation tells the two apart. There Eu is trivalent, with its 4f electrons held in the core, so their levels are left out of the gap. Our DFT code has no PAW file of Eu, Gd or Yb with 4f in the core, so VASP calculated these cells. The undoped ones are our DFT code's.", "check_against_measurements": "This method missed its check: for six elements, differences between mean shifts were 0.32 V off, where 0.25 was allowed and predicting no change gives 0.44. That supports a large change's direction, and not its size. The other quantities are unchecked. No measured shift was compared for Eu.", "limits": "There is no silicon channel, gate metal or fixed charge, and the layer was put at the interface by hand. The potentials have no explicit long-range electrostatics. PET-MAD's energies favour large dipoles more than r²SCAN's do, so it probably exaggerates differences between layers. The slab's free faces can set its gap. The melt's height is fixed by an assumed volume for each oxide, which the added thickness mostly repeats.", "note": "This is one small glass. Its step scatters from glass to glass by 0.6 to 1.2 V, depending on the layer, so only the mean of many is a prediction. A state's shares are of its weight inside VASP's PAW spheres, and another division would give other shares.", "zero_of_the_shifts": "The blank only adds HfO₂ to HfO₂, which should shift nothing, yet its vacuum step lies 0.26 ± 0.05 V from that of the stack with no layer, for an unknown cause. So the zero of these shifts is unsure by about that much, and those from the blank were mostly more negative than the measured ones.", "threshold_shift_of_all_cells_V": {"mean": -0.406, "standard_error": 0.071, "cells": 128, "mean_from_the_stack_with_no_layer": -0.141}, "r2SCAN": {"vacuum_step_hafnia_less_silica_eV": -1.593, "slab_gap_eV": 3.816, "highest_filled_state_shares": {"O": 0.85, "Si": 0.0, "Hf": 0.03, "Eu": 0.12}, "lowest_empty_state_shares": {"O": 0.14, "Si": 0.0, "Hf": 0.85, "Eu": 0.0}, "threshold_shift_V": -0.109, "largest_force_left_eV_per_angstrom": 0.076, "dopants": {"Eu": {"effective_coordination_number": 5.39, "oxygen_bond_angstrom": 2.309, "share_of_its_oxygens_on_Si": 0.33, "share_of_its_oxygens_on_Hf": 0.73}}, "Si_O_Si_bridges": 43, "oxygens_on_one_Si": 10, "O_O_bonds": 0}, "structure_from_the_learned_potentials": {"cell_angstrom": [10.5, 10.5, 29.0], "elements": "O O O O O Si Si Si Si O Si Si O O O O O O O O Si Si O O Si Si O O O O Si O O Si Si O O Si O O Si Si Si Si O Si O O O O O O Si Si O O O Si O O O O O Si O O O O O Si O O Hf O Hf Hf Hf Hf O O O O O O O O O O O Hf O O O O O O O O O O O O O O Hf Hf Hf O O O O O Hf Hf Hf O O O O O Hf Hf Hf Hf Hf Hf O Hf O Hf Hf O O O O O Hf Hf O O Hf O O O Eu O Eu Eu O O O O O Eu Eu O O O Eu Eu O O Eu O", "tags": "01101001111001001110010101100011110000111111101110000111000000000011100122111121112121122122212112121221121221212121121212212222112211112122211211111111111111111111", "positions_angstrom": [[1.5, 6.109, 8.61], [4.976, 3.186, 13.798], [0.087, 8.002, 12.702], [9.453, 1.032, 5.284], [6.632, 8.322, 14.357], [4.208, 8.184, 6.289], [9.647, 2.476, 6.078], [6.832, 6.739, 14.672], [1.074, 7.513, 11.521], [4.28, 9.906, 11.04], [7.906, 4.86, 9.476], [3.072, 6.487, 8.477], [7.533, 4.379, 7.98], [8.37, 6.292, 14.358], [8.498, 3.562, 5.665], [2.8, 2.696, 7.603], [2.292, 1.562, 9.942], [4.19, 8.939, 13.548], [5.168, 7.458, 11.683], [9.347, 2.106, 7.642], [7.524, 4.675, 6.393], [1.492, 2.194, 11.206], [7.769, 8.031, 7.722], [2.266, 3.086, 15.28], [6.704, 9.218, 7.752], [0.019, 6.679, 8.935], [6.721, 6.341, 16.228], [3.265, 4.152, 5.518], [8.193, 6.123, 6.009], [9.105, 8.671, 5.482], [5.461, 9.432, 14.476], [8.84, 1.854, 12.268], [9.055, 0.868, 9.796], [9.11, 2.228, 10.727], [9.963, 10.041, 5.795], [0.976, 9.902, 5.276], [5.645, 8.907, 6.567], [2.952, 1.328, 8.467], [6.186, 1.119, 10.91], [0.659, 4.861, 13.818], [5.22, 6.121, 10.739], [4.043, 8.616, 11.936], [1.863, 4.839, 12.713], [4.765, 4.69, 13.276], [2.223, 3.481, 11.916], [2.338, 2.895, 6.046], [0.115, 2.824, 10.61], [3.869, 6.456, 9.887], [6.659, 5.811, 10.011], [3.351, 7.867, 7.642], [0.69, 3.065, 5.914], [9.98, 10.101, 7.417], [4.397, 5.188, 6.156], [5.33, 0.123, 9.997], [6.006, 9.309, 9.228], [4.994, 4.796, 11.662], [5.934, 4.643, 5.953], [2.359, 10.478, 5.891], [3.961, 5.355, 7.725], [3.424, 9.337, 5.469], [2.252, 0.192, 7.523], [2.692, 1.472, 5.296], [4.458, 0.77, 8.731], [8.807, 7.499, 6.615], [10.143, 7.243, 7.478], [4.354, 6.725, 5.542], [0.317, 7.769, 10.109], [9.326, 5.686, 9.442], [8.104, 3.499, 10.356], [9.003, 0.622, 8.199], [7.481, 0.161, 7.769], [2.446, 8.348, 11.756], [3.86, 4.801, 23.296], [5.01, 3.05, 23.72], [7.859, 8.129, 19.541], [10.304, 6.994, 14.551], [0.003, 6.617, 18.383], [2.642, 1.238, 19.52], [10.259, 3.059, 23.724], [9.212, 3.103, 19.822], [3.931, 2.899, 19.783], [1.53, 1.449, 17.912], [2.567, 3.057, 23.671], [9.148, 6.548, 19.943], [5.33, 4.801, 21.907], [9.359, 4.92, 18.154], [10.077, 3.25, 16.38], [5.329, 8.303, 21.904], [10.256, 10.058, 23.719], [5.421, 6.337, 17.886], [7.814, 10.057, 23.67], [7.856, 8.306, 21.713], [5.33, 1.304, 21.902], [6.663, 3.067, 20.1], [2.565, 10.054, 23.667], [4.169, 4.584, 17.904], [1.474, 5.953, 11.612], [2.609, 1.309, 21.712], [10.17, 8.727, 15.336], [2.607, 8.308, 21.707], [3.974, 6.776, 16.524], [5.007, 10.053, 23.717], [5.004, 6.551, 23.719], [6.744, 4.561, 17.975], [2.906, 8.375, 15.962], [1.195, 10.059, 22.194], [5.386, 3.007, 18.408], [7.858, 4.805, 21.715], [10.255, 6.556, 23.72], [2.268, 10.229, 15.343], [7.813, 6.56, 23.67], [9.442, 8.407, 18.254], [6.448, 3.053, 22.195], [8.058, 1.43, 19.603], [1.198, 3.06, 22.196], [1.482, 10.052, 20.096], [6.62, 6.421, 19.976], [7.859, 1.309, 21.714], [7.093, 10.059, 19.938], [7.817, 3.057, 23.672], [2.845, 4.769, 19.53], [3.857, 8.302, 23.293], [9.108, 8.306, 23.298], [8.022, 4.803, 19.656], [6.444, 6.553, 22.195], [9.111, 4.806, 23.299], [2.563, 6.558, 23.663], [3.863, 1.303, 23.295], [1.445, 3.053, 20.034], [0.111, 2.966, 18.273], [6.446, 10.054, 22.194], [0.079, 8.308, 21.908], [4.378, 1.619, 17.321], [5.811, 0.462, 14.18], [1.392, 6.649, 19.977], [1.475, 4.791, 18.077], [9.111, 1.308, 23.299], [2.68, 8.37, 19.594], [0.081, 1.312, 21.908], [2.608, 4.803, 21.71], [1.193, 6.557, 22.192], [6.382, 8.168, 18.144], [3.23, 5.205, 13.571], [0.079, 4.807, 21.906], [2.173, 5.084, 15.905], [3.894, 10.004, 19.211], [0.757, 9.986, 13.73], [0.116, 10.207, 16.999], [4.802, 9.42, 15.979], [9.537, 1.061, 18.356], [5.77, 5.789, 13.911], [1.784, 8.344, 17.694], [3.893, 6.714, 19.358], [10.133, 2.653, 14.227], [6.742, 2.018, 12.939], [0.024, 6.119, 16.328], [1.211, 1.189, 12.44], [1.9, 7.238, 14.759], [8.332, 4.602, 16.137], [3.645, 1.59, 15.268], [8.012, 3.215, 14.502], [6.826, 1.539, 18.042], [5.63, 10.213, 17.932], [10.212, 0.744, 15.063]]}, "structure_after_r2SCAN": {"cell_angstrom": [10.5, 10.5, 29.0], "elements": "O O O O O Si Si Si Si O Si Si O O O O O O O O Si Si O O Si Si O O O O Si O O Si Si O O Si O O Si Si Si Si O Si O O O O O O Si Si O O O Si O O O O O Si O O O O O Si O O Hf O Hf Hf Hf Hf O O O O O O O O O O O Hf O O O O O O O O O O O O O O Hf Hf Hf O O O O O Hf Hf Hf O O O O O Hf Hf Hf Hf Hf Hf O Hf O Hf Hf O O O O O Hf Hf O O Hf O O O Eu O Eu Eu O O O O O Eu Eu O O O Eu Eu O O Eu O", "tags": "01101001111001001110010101100011110000111111101110000111000000000011100122111121112121122122212112121221121221212121121212212222112211112122211211111111111111111111", "positions_angstrom": [[1.5, 6.109, 8.61], [4.812, 3.114, 13.76], [-0.037, 7.811, 12.652], [9.453, 1.032, 5.284], [6.48, 8.232, 14.314], [4.208, 8.184, 6.289], [9.647, 2.476, 6.078], [6.673, 6.653, 14.649], [0.992, 7.416, 11.477], [4.183, 9.82, 10.948], [7.894, 4.833, 9.484], [3.072, 6.487, 8.477], [7.533, 4.379, 7.98], [8.193, 6.186, 14.306], [8.498, 3.562, 5.665], [2.8, 2.696, 7.603], [2.274, 1.542, 9.929], [4.049, 8.939, 13.47], [5.112, 7.414, 11.698], [9.347, 2.106, 7.642], [7.524, 4.675, 6.393], [1.458, 2.133, 11.193], [7.769, 8.031, 7.722], [2.013, 2.935, 15.077], [6.704, 9.218, 7.752], [0.004, 6.648, 8.918], [6.53, 6.277, 16.207], [3.265, 4.152, 5.518], [8.193, 6.123, 6.009], [9.105, 8.671, 5.482], [5.305, 9.33, 14.447], [8.796, 1.766, 12.245], [9.054, 0.827, 9.795], [9.074, 2.185, 10.724], [9.963, 10.041, 5.795], [0.976, 9.902, 5.276], [5.645, 8.907, 6.567], [2.952, 1.328, 8.467], [6.142, 1.019, 10.907], [0.534, 4.849, 13.738], [5.196, 6.082, 10.743], [3.948, 8.553, 11.876], [1.761, 4.79, 12.661], [4.629, 4.618, 13.23], [2.163, 3.418, 11.917], [2.338, 2.895, 6.046], [0.079, 2.779, 10.62], [3.864, 6.454, 9.881], [6.651, 5.774, 10.047], [3.351, 7.867, 7.642], [0.69, 3.065, 5.914], [9.98, 10.101, 7.417], [4.397, 5.188, 6.156], [5.284, 0.056, 9.974], [5.989, 9.266, 9.215], [4.915, 4.738, 11.627], [5.934, 4.643, 5.953], [2.359, 10.478, 5.891], [3.961, 5.355, 7.725], [3.424, 9.337, 5.469], [2.252, 0.192, 7.523], [2.692, 1.472, 5.296], [4.458, 0.77, 8.731], [8.807, 7.499, 6.615], [10.143, 7.243, 7.478], [4.354, 6.725, 5.542], [0.261, 7.76, 10.076], [9.321, 5.648, 9.435], [8.081, 3.46, 10.347], [9.003, 0.622, 8.199], [7.481, 0.161, 7.769], [2.348, 8.266, 11.735], [3.624, 4.64, 23.225], [4.774, 2.889, 23.65], [7.647, 7.976, 19.491], [10.109, 6.863, 14.493], [-0.211, 6.465, 18.344], [2.408, 1.079, 19.484], [10.024, 2.898, 23.654], [8.975, 2.957, 19.806], [3.703, 2.724, 19.695], [1.346, 1.347, 17.876], [2.332, 2.896, 23.6], [8.915, 6.395, 19.881], [5.095, 4.64, 21.836], [9.197, 4.741, 18.165], [9.99, 3.14, 16.359], [5.094, 8.142, 21.833], [10.021, 9.897, 23.648], [5.231, 6.192, 17.841], [7.579, 9.896, 23.599], [7.621, 8.146, 21.642], [5.095, 1.143, 21.831], [6.424, 2.918, 20.044], [2.329, 9.893, 23.596], [3.964, 4.459, 17.882], [1.406, 5.86, 11.507], [2.373, 1.148, 21.641], [9.922, 8.585, 15.243], [2.372, 8.147, 21.636], [3.784, 6.63, 16.5], [4.771, 9.892, 23.646], [4.769, 6.39, 23.648], [6.535, 4.434, 17.926], [2.712, 8.216, 15.967], [0.96, 9.898, 22.123], [5.173, 2.878, 18.342], [7.622, 4.644, 21.644], [10.02, 6.394, 23.65], [2.049, 10.056, 15.383], [7.577, 6.399, 23.599], [9.216, 8.246, 18.213], [6.213, 2.892, 22.124], [7.845, 1.299, 19.55], [0.963, 2.899, 22.125], [1.245, 9.893, 20.033], [6.4, 6.26, 19.935], [7.624, 1.148, 21.643], [6.898, 9.917, 19.871], [7.581, 2.896, 23.6], [2.643, 4.627, 19.485], [3.622, 8.141, 23.222], [8.872, 8.145, 23.227], [7.803, 4.652, 19.608], [6.209, 6.392, 22.124], [8.875, 4.644, 23.228], [2.328, 6.397, 23.592], [3.627, 1.142, 23.224], [1.217, 2.901, 19.994], [-0.101, 2.827, 18.269], [6.21, 9.893, 22.124], [-0.156, 8.147, 21.837], [4.202, 1.531, 17.199], [5.705, 0.36, 14.228], [1.16, 6.507, 19.942], [1.274, 4.67, 18.069], [8.876, 1.147, 23.228], [2.45, 8.207, 19.547], [-0.155, 1.151, 21.837], [2.373, 4.642, 21.639], [0.958, 6.396, 22.12], [6.161, 8.004, 18.133], [3.11, 5.169, 13.528], [-0.157, 4.646, 21.835], [1.961, 4.932, 15.88], [3.633, 9.857, 19.12], [0.617, 9.834, 13.642], [-0.069, 10.064, 16.937], [4.598, 9.244, 15.919], [9.333, 0.96, 18.317], [5.621, 5.698, 13.897], [1.562, 8.122, 17.668], [3.665, 6.571, 19.309], [10.102, 2.564, 14.168], [6.653, 1.932, 12.948], [-0.218, 5.99, 16.288], [1.194, 1.1, 12.406], [1.699, 7.138, 14.755], [8.171, 4.49, 16.104], [3.458, 1.434, 15.129], [7.907, 3.107, 14.454], [6.65, 1.454, 17.981], [5.439, 10.089, 17.865], [10.036, 0.605, 14.987]]}, "run_times": ["melt and quench of 2 cells with the learned potential PET-MAD, 64 runs (164 atoms): 2,331 to 5,099 s each on 4 vCPUs (AMD EPYC, Intel Xeon).", "r²SCAN relaxation in VASP, 128 runs (164 atoms): 930 to 4,250 s each on 16 vCPUs (AMD EPYC, Intel Xeon).", "HSE06 single point in VASP, 4 runs (164 atoms): 1,273 to 1,551 s each on 16 vCPUs (AMD EPYC)."]}